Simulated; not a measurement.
{"formula": "IrAs3", "space_group": "Im-3", "property": "the elastic constants, and the bulk, shear and Young's moduli", "method": {"name": "small strains, starting from the crystal as relaxed in revPBE", "program": "our DFT code", "run_in": "revPBE", "as_run": ["Our DFT code strained the relaxed crystal, in revPBE."], "in_general": "The cell is strained slightly along each independent direction, its atoms are relaxed, and the elastic constants are read from the stresses, in the ground state's own method and magnetic order. The moduli are Hill's means for a dense polycrystal at 0 K. They say how a perfect crystal gives at first, and nothing of when it yields or breaks. Our DFT code, VASP or ABINIT gives the forces and stresses, and our own scripts fit the constants to them. Outside our DFT code they also relax the atoms, and they correct VASP's stress for its cutoff."}, "notes": ["Our DFT code strained the relaxed crystal, in revPBE."], "values": {"bulk_modulus_in_GPa": 124, "shear_modulus_in_GPa": 83, "Young's_modulus_in_GPa": 203}, "structure": {"cell": {"a": 8.618}, "sites": [["Ir", "8c", 0.25, 0.25, 0.25], ["As", "24g", 0, 0.1458, 0.3479]], "relaxed_in": "revPBE", "starting_structure": "a measured one from the Crystallography Open Database"}, "notes_on_the_results": {"notes": ["Elastic constants in GPa (atoms relaxed under strains of about 2%): C₁₁ = 244, C₁₂ = 64.5, C₄₄ = 78.6.", "A polycrystal, by Hill's mean: bulk modulus 124 GPa, shear modulus 82.8 GPa, Young's modulus 203 GPa, Poisson's ratio 0.23."]}, "run_times": {"this_calculation": ["Our DFT code, revPBE relaxation in a fixed cell for the elastic constants, 2 runs (16 atoms, 9×9×9 k-mesh, 5 steps): 81 s to 4.8 min each on 16 vCPUs."]}}